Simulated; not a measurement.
{"material": "amorphous SiO₂/largely crystalline HfO₂ with an oxide layer of 50% Nb and 50% Zr", "family": "dipole layers between amorphous silica and largely crystalline hafnia", "design": {"dopant": "Nb", "codopant": "Zr", "share": 50}, "added_cations_1e14_per_cm2": {"Nb": 3.63, "Zr": 3.63}, "method": "Learned potentials made this structure. NEP89 quenched the two films, and PET-MAD relaxed them, and then, with every mass set to 25 u, melted the middle of the stack at 5000 K, held it at 3200 K for 4.5 ps, cooled it to 1400 K in 9 ps and then to 100 K, and relaxed it. r²SCAN at 500 eV (PAW, Γ point, dipole correction) then relaxed it for up to 12 steps, towards 0.12 eV/Å. Atoms tagged 0 stayed where the potentials put them, and those tagged 2 moved as one body. The undoped stacks' and crystalline oxides' values were calculated beforehand in the DFT code, with the same PAW files. A threshold shift is the vacuum step of a blank, which is the same stack with a layer of HfO₂, less this stack's.", "check_against_measurements": "This method missed its check: for six elements, differences between mean shifts were 0.32 V off, where 0.25 was allowed and predicting no change gives 0.44. That supports a large change's direction, and not its size. The other quantities are unchecked. No measured shift was compared for Nb. No measured shift was compared for Zr.", "limits": "There is no silicon channel, gate metal or fixed charge, and the layer was put at the interface by hand. The potentials have no explicit long-range electrostatics. PET-MAD's energies favour large dipoles more than r²SCAN's do, so it probably exaggerates differences between layers. The slab's free faces can set its gap. The melt's height is fixed by an assumed volume for each oxide, which the added thickness mostly repeats.", "note": "This is one small glass. Its step scatters from glass to glass by 0.6 to 1.2 V, depending on the layer, so only the mean of many is a prediction. A state's shares are as the DFT code divides it among the atoms, and another division would give other shares.", "zero_of_the_shifts": "The blank only adds HfO₂ to HfO₂, which should shift nothing, yet its vacuum step lies 0.26 ± 0.05 V from that of the stack with no layer, for an unknown cause. So the zero of these shifts is unsure by about that much, and those from the blank were mostly more negative than the measured ones. This layer's mean shift is negative from the blank and positive from the stack with no layer, so the calculation doesn't show which way it moves a threshold.", "threshold_shift_of_all_cells_V": {"mean": -0.132, "standard_error": 0.067, "cells": 126, "mean_from_the_stack_with_no_layer": 0.133}, "r2SCAN": {"vacuum_step_hafnia_less_silica_eV": -2.403, "slab_gap_eV": 3.115, "highest_filled_state_shares": {"O": 0.95, "Si": 0.02, "Hf": 0.02, "Zr": 0.01, "Nb": 0.0}, "lowest_empty_state_shares": {"O": 0.32, "Si": 0.0, "Hf": 0.07, "Zr": 0.02, "Nb": 0.59}, "threshold_shift_V": 0.786, "largest_force_left_eV_per_angstrom": 0.116, "dopants": {"Nb": {"effective_coordination_number": 4.58, "oxygen_bond_angstrom": 1.915, "share_of_its_oxygens_on_Si": 0.05, "share_of_its_oxygens_on_Hf": 0.79}, "Zr": {"effective_coordination_number": 5.08, "oxygen_bond_angstrom": 2.064, "share_of_its_oxygens_on_Si": 0.3, "share_of_its_oxygens_on_Hf": 0.7}}, "Si_O_Si_bridges": 42, "oxygens_on_one_Si": 12, "O_O_bonds": 0}, "structure_from_the_learned_potentials": {"cell_angstrom": [10.5, 10.5, 29.0], "elements": "O O O O Si O Si O O O O O Si O O Si Si Si O Si Si O O O Si O Si O O Si O O O Si O O O O O Si Si O O Si O O O O O Si Si O O O O O O Si Si O Si O O O Si Si O O Si O O Si O O Hf Hf O O O O O O O O O Hf Hf O Hf O Hf Hf Hf Hf O O Hf O Hf O O O O O O O O Hf Hf O Hf Hf Hf O O O Hf O O O O O O Hf O Hf O O O O O O Hf Hf O O O Hf O O O O Hf Hf Zr O O O Zr O O O Nb O O O O O O O O O Zr O Zr Nb Nb Nb O O", "tags": "10110000110111101011100100001110110111110001000101110100000011100101001011211212112221121211122221221211121222221122222121121111121221211112221211111111111111111111111111", "positions_angstrom": [[2.876, 5.671, 10.592], [8.443, 6.073, 7.567], [5.913, 4.127, 11.48], [6.197, 10.226, 11.876], [9.724, 2.888, 8.049], [2.887, 0.908, 7.753], [4.263, 3.494, 6.721], [10.034, 6.24, 5.557], [0.931, 9.212, 9.773], [9.186, 3.256, 11.642], [4.219, 4.968, 6.054], [9.433, 6.454, 10.134], [3.568, 1.77, 8.958], [5.291, 6.22, 9.889], [8.93, 9.185, 14.27], [7.697, 0.242, 5.578], [2.998, 1.258, 11.611], [8.454, 5.959, 5.934], [3.309, 8.093, 10.014], [1.345, 1.102, 14.179], [4.973, 3.256, 12.452], [3.634, 6.554, 7.916], [2.22, 6.694, 5.751], [1.079, 10.006, 14.154], [1.938, 1.7, 6.666], [7.77, 4.581, 5.344], [6.352, 8.117, 5.838], [4.83, 7.526, 5.694], [7.252, 6.434, 11.589], [6.11, 0.518, 10.441], [7.502, 4.786, 9.558], [3.028, 2.708, 5.965], [8.921, 8.814, 8.736], [8.873, 5.453, 8.986], [8.655, 2.882, 6.861], [9.314, 1.929, 9.273], [8.208, 3.91, 14.292], [4.529, 1.767, 11.938], [2.573, 1.998, 10.228], [8.716, 1.976, 10.773], [7.491, 9.409, 8.221], [9.236, 10.458, 5.135], [0.541, 7.594, 7.652], [2.125, 8.853, 10.828], [6.641, 9.567, 5.106], [3.904, 3.24, 8.313], [10.012, 4.357, 8.683], [6.744, 9.839, 9.536], [6.643, 8.289, 7.421], [3.751, 6.606, 9.559], [6.445, 5.382, 10.634], [1.41, 8.079, 12.046], [7.672, 0.173, 7.212], [9.189, 0.64, 11.568], [0.144, 10.117, 7.419], [0.609, 8.67, 5.251], [5.844, 3.1, 6.55], [0.024, 8.908, 8.5], [0.727, 7.261, 6.052], [7.322, 1.73, 5.026], [8.824, 6.848, 11.596], [1.22, 4.746, 12.469], [3.608, 4.044, 12.567], [1.306, 0.767, 5.494], [0.179, 10.134, 5.789], [2.69, 5.31, 12.185], [0.671, 2.4, 7.467], [9.079, 8.419, 11.94], [3.73, 6.478, 6.318], [7.495, 7.1, 5.292], [4.84, 0.95, 9.514], [7.357, 3.101, 5.932], [8.592, 2.44, 16.6], [5.058, 5.358, 20.354], [7.262, 7.109, 23.546], [0.868, 3.896, 19.866], [8.64, 0.076, 19.364], [8.41, 1.859, 23.974], [4.323, 8.425, 15.802], [8.736, 3.61, 22.161], [9.855, 2.155, 20.244], [6.665, 1.526, 19.19], [3.16, 5.355, 23.971], [0.763, 3.606, 21.968], [0.724, 8.858, 23.926], [0.251, 0.208, 19.67], [7.991, 10.113, 12.685], [8.412, 8.857, 23.974], [4.1, 2.653, 16.357], [6.011, 3.611, 21.961], [0.118, 8.281, 13.557], [3.342, 0.51, 19.379], [9.136, 7.222, 19.26], [7.263, 3.609, 23.547], [3.166, 8.862, 23.97], [5.97, 8.86, 23.915], [4.602, 8.861, 22.441], [3.726, 0.643, 17.469], [9.854, 8.86, 22.452], [3.165, 1.86, 23.97], [4.58, 1.732, 20.411], [3.482, 3.609, 22.153], [6.834, 9.439, 15.718], [0.603, 6.961, 18.463], [8.858, 8.36, 17.664], [3.486, 7.11, 22.161], [7.419, 3.898, 18.828], [4.602, 1.861, 22.44], [7.266, 0.108, 23.547], [0.721, 1.861, 23.929], [9.853, 1.86, 22.453], [2.015, 3.608, 23.551], [8.297, 8.062, 15.848], [2.127, 6.651, 16.178], [8.735, 7.112, 22.156], [5.965, 5.36, 23.918], [2.015, 7.109, 23.551], [6.012, 7.108, 21.959], [0.764, 7.112, 21.967], [7.277, 8.011, 19.841], [3.485, 0.112, 22.154], [10.145, 8.667, 20.302], [6.234, 3.708, 16.395], [2.02, 0.109, 23.552], [7.074, 6.438, 15.664], [1.81, 7.289, 19.953], [10.435, 1.148, 17.862], [4.892, 9.014, 20.414], [2.144, 5.321, 20.151], [0.718, 5.364, 23.919], [2.083, 1.657, 12.864], [8.408, 5.362, 23.97], [4.599, 5.359, 22.443], [0.409, 5.87, 16.652], [5.969, 1.862, 23.914], [7.722, 1.105, 14.002], [4.282, 3.254, 18.22], [8.511, 2.044, 18.628], [3.651, 7.302, 19.091], [8.738, 0.109, 22.161], [0.764, 0.108, 21.971], [6.013, 0.108, 21.961], [6.758, 10.077, 19.911], [9.849, 5.362, 22.446], [10.038, 4.12, 13.236], [0.183, 4.385, 15.313], [10.175, 7.243, 15.312], [2.874, 10.174, 11.4], [5.609, 3.373, 19.653], [10.467, 2.0, 14.298], [9.584, 6.182, 12.871], [0.645, 3.963, 17.828], [7.192, 2.566, 14.93], [1.99, 9.51, 19.579], [9.89, 5.352, 20.279], [3.176, 6.42, 13.311], [3.814, 4.505, 15.668], [5.476, 1.26, 15.76], [5.805, 9.573, 18.21], [7.093, 1.815, 10.583], [5.634, 3.066, 13.897], [1.831, 1.72, 19.691], [0.205, 2.544, 16.331], [6.037, 6.295, 18.121], [3.722, 6.431, 15.209], [5.216, 9.909, 16.474], [5.373, 7.141, 19.74], [7.137, 5.199, 17.096], [8.919, 5.741, 17.526], [2.121, 1.785, 15.545]]}, "structure_after_r2SCAN": {"cell_angstrom": [10.5, 10.5, 29.0], "elements": "O O O O Si O Si O O O O O Si O O Si Si Si O Si Si O O O Si O Si O O Si O O O Si O O O O O Si Si O O Si O O O O O Si Si O O O O O O Si Si O Si O O O Si Si O O Si O O Si O O Hf Hf O O O O O O O O O Hf Hf O Hf O Hf Hf Hf Hf O O Hf O Hf O O O O O O O O Hf Hf O Hf Hf Hf O O O Hf O O O O O O Hf O Hf O O O O O O Hf Hf O O O Hf O O O O Hf Hf Zr O O O Zr O O O Nb O O O O O O O O O Zr O Zr Nb Nb Nb O O", "tags": "10110000110111101011100100001110110111110001000101110100000011100101001011211212112221121211122221221211121222221122222121121111121221211112221211111111111111111111111111", "positions_angstrom": [[2.646, 5.658, 10.427], [8.443, 6.073, 7.567], [5.812, 4.047, 11.388], [6.011, 10.13, 11.84], [9.724, 2.888, 8.049], [2.887, 0.908, 7.753], [4.263, 3.494, 6.721], [10.034, 6.24, 5.557], [0.88, 9.202, 9.805], [9.064, 3.324, 11.57], [4.219, 4.968, 6.054], [9.346, 6.453, 10.134], [3.535, 1.782, 8.957], [5.158, 6.178, 9.927], [8.563, 9.245, 14.19], [7.697, 0.242, 5.578], [2.865, 1.25, 11.62], [8.454, 5.959, 5.934], [3.224, 8.072, 10.097], [1.038, 1.211, 14.092], [4.783, 3.272, 12.352], [3.634, 6.554, 7.916], [2.22, 6.694, 5.751], [0.724, 10.128, 14.133], [1.938, 1.7, 6.666], [7.77, 4.581, 5.344], [6.352, 8.117, 5.838], [4.83, 7.526, 5.694], [7.135, 6.397, 11.553], [6.03, 0.454, 10.432], [7.433, 4.778, 9.514], [3.028, 2.708, 5.965], [8.917, 8.82, 8.738], [8.835, 5.43, 8.98], [8.655, 2.882, 6.861], [9.259, 1.932, 9.262], [7.935, 4.043, 14.16], [4.391, 1.724, 12.007], [2.51, 1.966, 10.205], [8.699, 1.966, 10.774], [7.491, 9.409, 8.221], [9.236, 10.458, 5.135], [0.541, 7.594, 7.652], [2.028, 8.836, 10.899], [6.641, 9.567, 5.106], [3.904, 3.24, 8.313], [10.012, 4.357, 8.683], [6.713, 9.816, 9.526], [6.643, 8.289, 7.421], [3.646, 6.607, 9.543], [6.35, 5.336, 10.588], [1.253, 8.115, 12.128], [7.672, 0.173, 7.212], [9.24, 0.694, 11.628], [0.144, 10.117, 7.419], [0.609, 8.67, 5.251], [5.844, 3.1, 6.55], [0.024, 8.908, 8.5], [0.727, 7.261, 6.052], [7.322, 1.73, 5.026], [8.674, 6.905, 11.545], [1.046, 4.843, 12.445], [3.373, 3.981, 12.276], [1.306, 0.767, 5.494], [0.179, 10.134, 5.789], [2.518, 5.312, 12.021], [0.671, 2.4, 7.467], [8.893, 8.486, 11.864], [3.73, 6.478, 6.318], [7.495, 7.1, 5.292], [4.81, 0.977, 9.52], [7.357, 3.101, 5.932], [8.234, 2.589, 16.482], [4.594, 5.48, 20.245], [6.778, 7.233, 23.424], [0.437, 4.022, 19.756], [8.207, 0.202, 19.23], [7.925, 1.984, 23.852], [3.975, 8.575, 15.622], [8.252, 3.735, 22.039], [9.405, 2.284, 20.129], [6.252, 1.681, 19.135], [2.675, 5.48, 23.85], [0.278, 3.731, 21.846], [0.239, 8.983, 23.805], [-0.185, 0.319, 19.539], [7.825, 10.244, 12.598], [7.927, 8.982, 23.852], [3.76, 2.8, 16.215], [5.526, 3.736, 21.84], [-0.168, 8.362, 13.532], [2.919, 0.609, 19.254], [8.687, 7.348, 19.123], [6.778, 3.734, 23.426], [2.681, 8.987, 23.848], [5.485, 8.985, 23.793], [4.117, 8.986, 22.319], [3.339, 0.788, 17.362], [9.369, 8.984, 22.33], [2.68, 1.984, 23.848], [4.11, 1.875, 20.283], [2.997, 3.734, 22.031], [6.49, 9.585, 15.73], [0.205, 7.089, 18.326], [8.432, 8.49, 17.562], [3.001, 7.234, 22.039], [7.015, 4.024, 18.713], [4.117, 1.986, 22.319], [6.781, 0.232, 23.425], [0.236, 1.985, 23.807], [9.368, 1.985, 22.331], [1.53, 3.732, 23.429], [7.873, 8.136, 15.754], [1.765, 6.794, 15.797], [8.25, 7.237, 22.034], [5.48, 5.484, 23.796], [1.53, 7.234, 23.43], [5.527, 7.232, 21.838], [0.28, 7.236, 21.845], [6.836, 8.15, 19.756], [3.0, 0.236, 22.032], [9.694, 8.771, 20.179], [5.884, 3.783, 16.288], [1.535, 0.233, 23.431], [6.541, 6.564, 15.569], [1.367, 7.423, 19.845], [10.026, 1.272, 17.748], [4.425, 9.144, 20.297], [1.69, 5.452, 20.072], [0.233, 5.488, 23.797], [1.861, 1.685, 12.799], [7.923, 5.486, 23.849], [4.114, 5.483, 22.321], [0.122, 6.02, 16.516], [5.484, 1.986, 23.792], [7.398, 1.24, 13.871], [3.907, 3.423, 18.079], [8.087, 2.17, 18.514], [3.211, 7.408, 18.967], [8.253, 0.234, 22.04], [0.279, 0.233, 21.85], [5.528, 0.233, 21.839], [6.319, 10.211, 19.789], [9.364, 5.487, 22.325], [9.84, 4.227, 13.167], [-0.126, 4.495, 15.233], [9.767, 7.361, 15.276], [2.772, 10.16, 11.461], [5.185, 3.504, 19.54], [10.175, 2.134, 14.186], [9.419, 6.295, 12.856], [0.274, 4.094, 17.728], [6.914, 2.717, 14.81], [1.545, 9.619, 19.454], [9.44, 5.477, 20.147], [3.169, 6.404, 13.075], [3.477, 4.65, 15.542], [5.08, 1.369, 15.599], [5.348, 9.745, 18.125], [7.076, 1.688, 10.698], [5.334, 3.283, 13.855], [1.393, 1.815, 19.582], [-0.137, 2.662, 16.239], [5.688, 6.401, 18.071], [3.491, 6.55, 15.007], [4.818, 10.061, 16.338], [4.931, 7.26, 19.63], [6.745, 5.302, 16.98], [8.522, 5.872, 17.322], [1.781, 1.921, 15.461]]}, "run_times": ["melt and quench of 2 cells with the learned potential PET-MAD, 64 runs (170 atoms): 2,002 to 7,638 s each on 4 vCPUs (AMD EPYC, Intel Xeon).", "r²SCAN relaxation, 128 runs (170 atoms): 120 to 1,322 s each on 16 vCPUs (AMD EPYC, Intel Xeon).", "HSE06 single point, 4 runs (170 atoms): 693 to 792 s each on 16 vCPUs (AMD EPYC)."]}